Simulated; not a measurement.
{"formula": "Bi7O5F11", "space_group": "C2", "property": "an insulator's quasiparticle gap, as photoemission measures it", "method": {"name": "G₀W₀, starting from the crystal as relaxed in r²SCAN", "program": "dft", "settings": {"start": "HSE06"}, "as_run": ["G₀W₀ from HSE06, by the DFT code, on the structure that r²SCAN relaxed in the DFT code, with the screening's full dependence on frequency and without spin–orbit coupling or phonons."], "by_quantity": ["band gap, least direct gap: G₀W₀ from HSE06"], "in_general": "One step of many-body perturbation theory corrects a starting functional's band edges for screened exchange and correlation. Excitons, phonons and spin–orbit coupling, which usually lower absorption edges, are left out. Started from r²SCAN it averaged 0.1 eV above 24 simple solids' measured gaps, and started from HSE06 0.3, scattering by 0.2. From r²SCAN, shallow filled d levels left gaps too narrow, by 1.4 eV in CuCl and 0.5 in ZnO, probably partly because our basis is incomplete. The DFT code calculates the quasiparticle levels. Our own scripts extrapolate them in plane waves and k-points, interpolate the corrections onto the crystal's denser bands, and for heavy atoms may estimate spin–orbit coupling from its effect in r²SCAN."}, "notes": ["G₀W₀ from HSE06, by the DFT code, on the structure that r²SCAN relaxed in the DFT code, with the screening's full dependence on frequency and without spin–orbit coupling or phonons."], "structure": {"cell": {"a": 13.547, "b": 5.536, "c": 9.178, "beta": 95.73}, "sites": [["Bi", "2a", 0, 0, 0], ["Bi", "4c", 0.0693, 0.6078, 0.7119], ["Bi", "4c", 0.1251, 0.0232, 0.4206], ["Bi", "4c", 0.193, 0.5953, 0.1392], ["O", "2b", 0, 0.8096, 0.5], ["O", "4c", 0.0573, 0.8233, 0.2257], ["O", "4c", 0.107, 0.7295, 0.9499], ["F", "2b", 0, 0.3037, 0.5], ["F", "4c", 0.0578, 0.3321, 0.2169], ["F", "4c", 0.1418, 0.972, 0.6918], ["F", "4c", 0.179, 0.2434, 0.981], ["F", "4c", 0.1894, 0.6587, 0.4643], ["F", "4c", 0.2439, 0.9671, 0.2419]], "relaxed_in": "r²SCAN", "starting_structure": "a measured one from the Crystallography Open Database"}, "values": {"band_gap_by_G₀W₀_from_HSE06_in_eV": 6.43, "least_direct_gap_by_G₀W₀_from_HSE06_in_eV": 6.45, "excess_of_the_least_direct_gap_over_the_band_gap_by_G₀W₀_from_HSE06_in_eV": 0.03}, "notes_on_the_results": {"notes": ["Band gap by G₀W₀: 6.43 eV, indirect, from the zone-boundary point k = (0, 0, 0.5) to the zone-boundary point k = (1, 0, 0). The least direct gap is 6.45 eV, at the zone-boundary point k = (0, 0, 0.5). Other k-points, in another valley or along a flat band, lie so near an edge in energy that whether the gap is direct is too close to tell. Taken at face value, the valence band is 0.01 eV lower at the zone-boundary point k = (0.5, 0.5, −0.5) than at the zone-boundary point k = (0, 0, 0.5), and the conduction band is 0.03 eV higher at the zone-boundary point k = (0, 0, 0.5) than at the zone-boundary point k = (1, 0, 0). In r²SCAN the valence-band top is at a point near k = (0, 0.35, 0.5), where G₀W₀'s band is too near its own top to tell which is higher. Here k is in the reciprocal axes of the conventional cell.", "In HSE06, G₀W₀'s two edge states lie 5.33 eV apart. With bare exact exchange in place of HSE06's exchange and correlation they would lie 12.4 eV apart, so screening takes back 6.0 eV. The quasiparticles' weights Z are 0.80 at the top and 0.85 at the bottom.", "Convergence: 24 k-points, with the screening and the empty bands cut off at 100 eV, give an unconverged 5.98 eV. Extrapolating the mesh, from 9 and 24 points, changes that by −0.01 eV. Extrapolating the basis, by runs with harder PAW files and cutoffs of up to 260 eV on a coarser mesh, from r²SCAN, and by a remainder that is fitted to higher cutoffs in small cells, changes it by +0.46 eV. The numerical error is about ±0.09 eV, mostly from the basis.", "Spin–orbit coupling narrows r²SCAN's gap by 0.59 eV."], "on_the_method": {"caveats": ["The numerical error is about ±0.09 eV, mostly from the basis."], "uncertainty_of_the_calculation": {"band gap": "0.09 eV"}}}, "run_times": {"this_calculation": ["G₀W₀@HSE06 quasiparticle energies with their ground state (23 atoms, 9 k-points, 884 bands, 100 eV screening cutoff): 51 s on 16 vCPUs (AMD EPYC).", "G₀W₀@HSE06 quasiparticle energies with their ground state (23 atoms, 24 k-points, 884 bands, 100 eV screening cutoff): 1.8 min on 60 vCPUs (AMD EPYC).", "G₀W₀@r²SCAN quasiparticle energies with their ground state (23 atoms, 4 k-points, 884 bands, 100 eV screening cutoff): 32 s on 4 vCPUs (AMD EPYC).", "G₀W₀@r²SCAN quasiparticle energies with their ground state, 2 runs (23 atoms, 4 k-points): 27 s (971 bands, 105 eV screening cutoff) and 78 s (1,782 bands, 165 eV screening cutoff) on 16 vCPUs (Intel Xeon).", "G₀W₀@r²SCAN quasiparticle energies with their ground state (23 atoms, 4 k-points, 3,394 bands, 260 eV screening cutoff): 59 s on 60 vCPUs (AMD EPYC).", "r²SCAN single point with band energies, 2 runs (23 atoms, 30 k-points): 16 s (bands at 8 k-points) and 16 s (bands at 3 k-points) on 4 vCPUs (AMD EPYC).", "r²SCAN+SOC single point with band energies (23 atoms, 30 k-points, with a search for the band edges over many further k-points): 83 s on 16 vCPUs (Intel Xeon).", "Together these used 4.0 vCPU-hours."]}}